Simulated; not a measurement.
{"formula": "C6H4FeN3O4S", "space_group": "P-1", "property": "orbital make-up of the electronic states", "method": {"name": "r²SCAN+rVV10, with Löwdin's projections of the states", "program": "our DFT code", "known_error": "In our tests on 61 crystals, our DFT code and VASP agreed within 0.05 eV on a centre and 1 point on a share nine times in ten, but another choice of orbitals often changes a share by 10 to 60% of itself, and typically moves a centre by 0.1 eV, or by 0.3 for an early metal's d and 0.7 for a metal's p."}, "notes": ["Our DFT code projects the states on free atoms' orbitals, made orthogonal by Löwdin's method, and our own script averages over energy, so counts and shares are approximate.", "A shell's centre is the mean energy of the middle 80% of its filled states, over all its element's atoms, and its marks are the means around their 10% and 90% points. Its count includes its share of the bonds, so a formally empty shell has one too.", "What a shell has below the lowest energy that is counted, as in the 2s bands of N, O and F, is left out, so its count can be short.", "Energies are from the valence-band top, and states are counted down to −12 eV. A shell may have gaps between its marks, so its centre is a mean and needn't be a level. Weight in a distant band can pull a mark far out, and the centre too.", "The shares of the highest filled and the lowest empty state are means over any states that are degenerate with them. Those within 0.3 eV can differ, since a flatter band nearby can outweigh that state.", "The rest of the states lies in shells that aren't named, such as most elements' outer s, or in no orbital, as between the atoms. Most metals' empty p shells aren't projected on, so their neighbours' counts and shares take in part of that weight.", "The remaining notes are on the crystal's structure and ground state.", "Without a U, the gap in r²SCAN+rVV10 of a compound with moments on an open d shell can be several times too narrow.", "r²SCAN+rVV10 can choose the wrong magnetic order, or give one to a crystal that really has none."], "structure": {"cell": {"a": 6.471, "b": 8.079, "c": 9.381, "alpha": 74.91, "beta": 72.03, "gamma": 78.02}, "sites": [["Fe", "2i", 0.0795, 0.1519, 0.471], ["C", "2i", 0.2475, 0.2967, 0.8864], ["C", "2i", 0.2645, 0.1262, 0.8757], ["C", "2i", 0.3439, 0.8879, 0.2312], ["C", "2i", 0.3556, 0.719, 0.2168], ["C", "2i", 0.4397, 0.37, 0.84], ["C", "2i", 0.4664, 0.0334, 0.8176], ["O", "2i", 0.1733, 0.5227, 0.5782], ["O", "2i", 0.2484, 0.6381, 0.8753], ["O", "2i", 0.3988, 0.3991, 0.1648], ["O", "2i", 0.4962, 0.2102, 0.4596], ["N", "2i", 0.083, 0.6638, 0.5601], ["N", "2i", 0.331, 0.1667, 0.4694], ["N", "2i", 0.4284, 0.5485, 0.8508], ["H", "2i", 0.0915, 0.3703, 0.9313], ["H", "2i", 0.1186, 0.064, 0.9117], ["H", "2i", 0.2107, 0.6558, 0.2506], ["H", "2i", 0.4764, 0.8998, 0.8116], ["S", "2i", 0.0807, 0.0047, 0.299]], "relaxed_in": "r²SCAN+rVV10", "starting_structure": "a measured one from the Crystallography Open Database"}, "values": {"filled_shells": {"Fe 3d": {"electrons_per_atom": 6.5, "centre_eV": -2.05, "lower_mark_eV": -5.9, "upper_mark_eV": -0.7}, "C 2p": {"electrons_per_atom": 2.7, "centre_eV": -5.21, "lower_mark_eV": -9.6, "upper_mark_eV": -1.7}, "O 2p": {"electrons_per_atom": 4.1, "centre_eV": -5.25, "lower_mark_eV": -8.6, "upper_mark_eV": -1.6}, "N 2p": {"electrons_per_atom": 2.5, "centre_eV": -7.2, "lower_mark_eV": -8.9, "upper_mark_eV": -1.6}, "H 1s": {"electrons_per_atom": 0.7, "centre_eV": -6.27, "lower_mark_eV": -10.0, "upper_mark_eV": -4.0}, "S 3p": {"electrons_per_atom": 4.2, "centre_eV": -3.51, "lower_mark_eV": -6.5, "upper_mark_eV": -0.8}}, "shares_within_0.3_eV_of_the_valence_band_top_percent": {"S 3p": 25, "O 2p": 23, "N 2p": 21, "C 2p": 15, "Fe 3d": 13, "the rest": 3}, "shares_within_0.3_eV_of_the_conduction_band_bottom_percent": {"O 2p": 29, "N 2p": 20, "Fe 3d": 20, "C 2p": 19, "S 3p": 7, "the rest": 4}, "shares_of_the_highest_filled_state_percent": {"S 3p": 26, "O 2p": 22, "N 2p": 20, "C 2p": 19, "Fe 3d": 10, "the rest": 3}, "shares_of_the_lowest_empty_state_percent": {"O 2p": 31, "C 2p": 23, "N 2p": 20, "Fe 3d": 15, "S 3p": 6, "the rest": 4}}, "ground_state": {"method": "r²SCAN+rVV10", "program": "our DFT code", "energy_above_hull_meV_per_atom": 565, "magnetic_order": "antiferromagnetic"}, "notes_on_the_results": {"notes": ["The remaining notes are on the crystal's structure and ground state.", "Its volume ends 6% smaller than in the measured structure from which it began. The calculation leaves out thermal and zero-point expansion."]}, "run_times": {"this_property": ["Our DFT code, r²SCAN+rVV10 single point with density of states (38 atoms, 48 k-points, 441-point k-mesh for the density of states, spin-polarised): 8.3 min on 16 vCPUs (AMD EPYC)."]}}